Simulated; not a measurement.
{"formula": "LuBiO3", "space_group": "C2/c", "property": "spin–orbit splittings at the band edges", "method": {"name": "r²SCAN with spin–orbit coupling", "program": "dft", "known_error": "In our tests on 11 semiconductors with no atom heavier than tellurium, r²SCAN's split-off energies were typically 5% under the measured ones (in Carrier and Wei, arXiv:cond-mat/0403409), while its gaps are usually too narrow, and its spin splittings have had only one test against measurement (Sakano et al., arXiv:1205.3005)."}, "notes": ["The bands, and so the gap, were made self-consistent with spin–orbit coupling, with no atom moved.", "The crystal has an inversion, which with time reversal keeps every level twofold, so no band's spins are split.", "r²SCAN puts lutetium's filled 4f level too high, so it may form the valence top here or mix into it, where a real crystal's doesn't.", "Coordinates of k are in the reciprocal axes of the conventional cell.", "The remaining notes are on the crystal's structure and ground state.", "With spin–orbit coupling a gap in r²SCAN is usually too narrow, so it needn't be nearer the real one than the gap without."], "structure": {"cell": {"a": 10.25, "b": 6.095, "c": 10.459, "beta": 108.45}, "sites": [["Lu", "4c", 0.25, 0.25, 0], ["Lu", "4e", 0, 0.2495, 0.25], ["Bi", "8f", 0.1362, 0.169, 0.6346], ["O", "8f", 0.0774, 0.1712, 0.0792], ["O", "8f", 0.1489, 0.0357, 0.8274], ["O", "8f", 0.1673, 0.4591, 0.368]], "relaxed_in": "r²SCAN", "starting_structure": "a guess, made by putting other elements into another crystal's structure, and relaxing or resizing it with learned potentials"}, "values": {"r²SCAN_gap_without_the_coupling_eV": 3.33, "r²SCAN_gap_with_the_coupling_eV": 3.02, "valence_top_at": "near k = (0.65, 0.02, −0.52)", "conduction_bottom_at": "zone-boundary point k = (1, 0, 0)", "valence_spin_splitting_meV": 0, "valence_spin_splitting_coefficient_α_eV_Å": 0, "conduction_spin_splitting_meV": 0, "conduction_spin_splitting_coefficient_α_eV_Å": 0}, "ground_state": {"method": "r²SCAN", "program": "dft", "energy_above_hull_meV_per_atom": 31, "magnetic_order": "none"}, "notes_on_the_results": {"notes": ["Without the coupling, neither edge is a threefold level that lies clear of the other bands, so no split-off energy is given.", "The remaining notes are on the crystal's structure and ground state.", "Without spin–orbit coupling, a wide gap in r²SCAN of an oxide of Bi is typically within about 10% of the measured edge of absorption."]}, "run_times": {"this_property": ["r²SCAN+SOC single point with band energies (20 atoms, 32 k-points, with a search for the band edges over many further k-points): 22 s on 16 vCPUs (AMD EPYC)."]}}